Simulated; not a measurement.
{"property": "hyperfine couplings of a paramagnetic defect, as ESR and ENDOR would see them", "host": "bixbyite Y₂O₃", "formula": "Y2O3", "defect": "Fe on a site of Y", "symbol": "Fe_Y", "charge": 1, "spin_S": "2", "lies_on": "site 1 of Y's 2 kinds (6 O at a mean 2.28 Å in the crystal)", "method": "Every coupling is calculated by DFT, and not measured, in the plane-wave PAW program VASP 6.6.1 (a patched build), with the tensors as in Szász, Hornos, Marsman and Gali (Phys. Rev. B 88, 075202). Each is under its method's name: the screened hybrid HSE06; DD-PBE0, an unscreened hybrid with a share of 1/ε∞ = 0.267 of exact exchange (with ε∞ from r²SCAN in our DFT code); the meta-GGA r²SCAN; or the GGA PBEsol. With less exact exchange a trapped carrier tends to spread further. The cell has 160 sites, on r²SCAN's lattice from our DFT code, with the Γ point alone, a cutoff of 400 eV and the PAW files Fe_pv, O and Y_sv. The starting structure and the spin came from an earlier search over sites, shapes and spins, in r²SCAN and HSE06 in our DFT code. HSE06 relaxed it at that spin, aiming at forces under 0.05 eV/Å. Each method was then made self-consistent at that one structure and spin, from HSE06's orbitals. The contact term includes VASP's perturbative term for the core's polarisation at Fe and O, which VASP finds with a GGA's potential in every method. It leaves out the frozen core's polarisation at Y. No zero-field splitting is given, since this method can't give one for spins on heavier atoms or on separate anions. The calculation is scalar-relativistic, with no spin–orbit coupling, and so has no g shift and no orbital term. It has no vibrations either. Nuclear spins, moments and abundances are from EasySpin's table, after Stone (IAEA INDC(NDS)-0658 and 0650).", "lab_check": "For transition-metal guests' own nuclei, the method missed its check against 28 measured couplings: HSE06's median error in a coupling's size was 39%, with 8 within 30%. DD-PBE0's was 39%, r²SCAN's 51% and PBEsol's 48%. Even the 16 d³ and d⁵ ions of V to Fe, which have little orbital moment, were all too small in size in HSE06, by 30 to 57%. The 5 d⁷ and d⁸ ions of Co, Ni and Cu, whose orbital term is left out, were all too large, by 15 to 216%. For nuclei other than transition-metal guests' own, the method passed its check against 73 measured couplings of 45 centres: HSE06's median error in a coupling's size was 7%, with 65 within 30%. DD-PBE0's was 7%, r²SCAN's 10% and PBEsol's 19%. HSE06's median error in 16 measured quadrupole couplings' sizes was 8%, and 58 of 71 centres had the point group of their source's model. Signs weren't checked, and many of the measured values were read from abstracts or from others' tables. Another 8 measured centres have no finished calculation.", "known_error": "In tests in HSE06 on a few centres, the largest coupling of the atom with the most spin changed by up to 7% in a cell twice as large (5 centres, in SiC, AlN, Si₃N₄ and HfO₂), by up to 3% with a higher cutoff and finer grids (9 centres), and by under 1% when relaxed further (10). In the first two of those tests, weaker couplings changed by up to 11% and 6%. All of those were at the Γ point. For five more centres in smaller cells of InGaZnO₄, In₂O₃ and ZnO, three of them at a mean-value point, the higher cutoff and finer grids changed none by over 4%. In narrower gaps the spin reaches further, and the errors are larger: for Se⁺ in Si, in PBEsol, 512 sites on a mesh changed the nearest Si's coupling by about 20%, and a weaker one by over a factor of two. Each PAW file was tested on a few small radicals or free ions, against all-electron X2C in PySCF in the same functional, with the coupling's operator by our own code. Each isotope below has VASP's error in a for the worst test with s-like spin, and for the worst with pure p or d spin, whose a comes from polarisation alone, where there was such a test. Those errors are percentages of the all-electron HSE06 value, and a positive one lies on the side away from zero. With p or d spin, much of r²SCAN's and PBEsol's difference from HSE06 in a is this error in the core's treatment, so b and the atoms' spins compare the functionals more fairly. The field gradients weren't tested in that way. Quadrupole couplings of B, Zn, Ga, Ge and In may be somewhat off. Searching 47 defects again, with three times the random moves, found a state that was over 0.1 eV lower at 5 of their 154 stable charges (3%), all in oxides.", "definitions": "Couplings are for H = S·A·I, with the state's whole spin S, and include the sign of the isotope's magnetic moment. The isotropic part a is the contact term. The axial part b is half of the dipolar principal value of largest size, so an axial tensor has a + 2b along its axis and a − b across it. At g = 2, 28.0 MHz splits a line by 1 mT. Vzz is the electric field gradient's principal value of largest size, and η is |Vxx − Vyy|/|Vzz|. In the methods other than HSE06, b and Vzz are from the principal values whose axes lie nearest to HSE06's. An atom's spin is the net spin, in electrons, of all the space that is nearer to it than to any other atom, so a vacancy's is shared among its neighbours. The parts by angular momentum are those within its PAW sphere, which misses much of a diffuse orbital and can take in some of a neighbour's. Places are in Å from the defect's middle. They and the axes are in the Cartesian frame of the primitive cell below. A small v is a vacancy.", "notes": ["Spin lies in the d shell of Fe. Except in high-spin d⁵ and octahedral d³, the missing orbital term can change its couplings by up to a factor of three, or even their sign."], "structure_in_HSE06": {"in_words": "One Fe lies on a 6-fold site of Y, with 6 O at 1.94 to 2.26 Å.", "atoms_as_element_x_y_z_spin": ["Fe 0.00 0.00 0.00 3.76", "O -0.80 1.28 1.21 0.00", "O 0.79 -1.28 -1.22 0.00", "O 1.26 1.24 -0.79 0.00", "O -1.26 -1.24 0.78 0.00", "O 1.38 -0.98 1.46 0.11", "O -1.39 0.99 -1.48 0.11"]}, "spin_on_all_atoms_by_element": {"HSE06": {"Fe": 3.76, "O": 0.21, "Y": 0.02}, "DD-PBE0": {"Fe": 3.79, "O": 0.19, "Y": 0.02}, "r²SCAN": {"Fe": 3.54, "O": 0.43, "Y": 0.03}, "PBEsol": {"Fe": 3.29, "O": 0.66, "Y": 0.05}}, "isotopes": {"⁵⁷Fe": {"I": "1/2", "γ/2π_MHz/T": 1.379, "natural_abundance_percent": 2.119, "tests_on_radicals": {"with pure d spin": {"all_electron_a_in_HSE06_MHz": -40.0, "VASP's_error_percent": {"HSE06": -3, "r²SCAN": 23, "PBEsol": 2}}}}, "¹⁷O": {"I": "5/2", "γ/2π_MHz/T": -5.774, "Q_barn": -0.0256, "natural_abundance_percent": 0.038, "tests_on_radicals": {"with s-like spin": {"all_electron_a_in_HSE06_MHz": -275, "VASP's_error_percent": {"HSE06": 3, "r²SCAN": 15, "PBEsol": 6}}, "with pure p spin": {"all_electron_a_in_HSE06_MHz": -58.8, "VASP's_error_percent": {"HSE06": 5, "r²SCAN": 69, "PBEsol": 19}}, "VASP's_error_in_b_in_HSE06_percent": 2}}, "⁸⁹Y": {"I": "1/2", "γ/2π_MHz/T": -2.095, "natural_abundance_percent": 100.0, "tests_on_radicals": {"with pure d spin": "none", "with s-like spin": {"all_electron_a_in_HSE06_MHz": -782, "VASP's_error_percent": {"HSE06": 3, "r²SCAN": 4, "PBEsol": 3}}, "VASP's_error_in_b_in_HSE06_percent": 8}}}, "about_the_shells": "No symmetry was imposed on the runs. The approximate point group has those of the crystal's operations that keep the nearby atoms within 0.07 Å (0.2 Å in a flexible network, if its bonds match), and the main spins and their couplings within 15%, in HSE06 or on a mesh if one was run. Spins and tensors are averaged over it, since the supercell and its k-point often have less symmetry than the defect. Where they split like nuclei by more than that, the group found is too low. A shell is the nuclei of one element that lie about as far from the defect's middle and whose principal values match within about 5% of the largest, by symmetry or by chance. Its values are their mean, and its place, neighbours and axis are those of one of them. Only the defect's own atoms, those with the most spin and the most strongly coupled are given, and none that lies nearly as close to the defect's image in the next cell. The values are for one frozen structure, whose spin can be gathered on fewer atoms than ESR finds. A real centre that hops or tunnels between like distortions shows their average, and one on another of the host's sites may differ.", "approximate_point_group": "Ci", "shells": [{"nucleus": "⁵⁷Fe", "count": 1, "role": "the defect's own and the one with the most spin in HSE06", "place_Å": "0.00 0.00 0.00", "neighbours": "6 O at 1.94 to 2.26 Å", "spin_on_each_atom": {"HSE06": 3.764, "DD-PBE0": 3.791, "r²SCAN": 3.536, "PBEsol": 3.294}, "spin_in_its_sphere_in_HSE06": {"s": 0.027, "p": 0.025, "d": 3.677}, "isotropic_a_MHz": {"HSE06": -12.7, "DD-PBE0": -12.9, "r²SCAN": -9.82, "PBEsol": -10.6}, "core's_part_of_a_in_HSE06_MHz": -32.7, "axial_b_MHz": {"HSE06": 2.71, "DD-PBE0": 2.67, "r²SCAN": 3.04, "PBEsol": 3.45}, "principal_values_in_HSE06_MHz": [-15.5, -15.4, -7.31], "axis_of_b_in_HSE06": "0.67 -0.26 0.70"}, {"nucleus": "¹⁷O", "count": 2, "place_Å": "1.38 -0.98 1.46", "from_the_nearest_atom_with_the_most_spin_Å": 2.24, "neighbours": "1 Fe at 2.24 Å and 3 Y at 2.24 to 2.29 Å", "spin_on_each_atom": {"HSE06": 0.112, "DD-PBE0": 0.11, "r²SCAN": 0.125, "PBEsol": 0.133}, "spin_in_its_sphere_in_HSE06": {"s": 0.006, "p": 0.095}, "isotropic_a_MHz": {"HSE06": -12.0, "DD-PBE0": -12.1, "r²SCAN": -13.9, "PBEsol": -11.4}, "core's_part_of_a_in_HSE06_MHz": 3.79, "axial_b_MHz": {"HSE06": -4.28, "DD-PBE0": -4.26, "r²SCAN": -4.41, "PBEsol": -4.08}, "principal_values_in_HSE06_MHz": [-20.6, -7.89, -7.62], "axis_of_b_in_HSE06": "0.62 -0.48 0.63", "quadrupole_coupling_eQVzz/h_MHz": {"HSE06": -2.69, "DD-PBE0": -2.7, "r²SCAN": -2.77, "PBEsol": -2.6}, "η_in_HSE06": 0.06}, {"nucleus": "¹⁷O", "count": 2, "place_Å": "1.26 1.24 -0.79", "from_the_nearest_atom_with_the_most_spin_Å": 1.94, "neighbours": "1 Fe at 1.94 Å and 3 Y at 2.37 to 2.43 Å", "spin_on_each_atom": {"HSE06": -0.003, "DD-PBE0": -0.009, "r²SCAN": 0.042, "PBEsol": 0.085}, "spin_in_its_sphere_in_HSE06": {"s": 0.002, "p": -0.008}, "isotropic_a_MHz": {"HSE06": -4.33, "DD-PBE0": -4.33, "r²SCAN": -5.21, "PBEsol": -3.21}, "core's_part_of_a_in_HSE06_MHz": -0.15, "axial_b_MHz": {"HSE06": 3.79, "DD-PBE0": 3.88, "r²SCAN": 3.06, "PBEsol": 2.74}, "principal_values_in_HSE06_MHz": [-9.35, -6.89, 3.25], "axis_of_b_in_HSE06": "0.57 0.75 -0.34", "quadrupole_coupling_eQVzz/h_MHz": {"HSE06": -5.73, "DD-PBE0": -5.8, "r²SCAN": -5.1, "PBEsol": -4.38}, "η_in_HSE06": 0.12}, {"nucleus": "¹⁷O", "count": 2, "place_Å": "0.79 -1.28 -1.22", "from_the_nearest_atom_with_the_most_spin_Å": 1.94, "neighbours": "1 Fe at 1.94 Å and 3 Y at 2.39 to 2.42 Å", "spin_on_each_atom": {"HSE06": -0.002, "DD-PBE0": -0.008, "r²SCAN": 0.043, "PBEsol": 0.088}, "spin_in_its_sphere_in_HSE06": {"s": 0.002, "p": -0.007}, "isotropic_a_MHz": {"HSE06": -4.55, "DD-PBE0": -4.55, "r²SCAN": -5.41, "PBEsol": -3.39}, "core's_part_of_a_in_HSE06_MHz": -0.1, "axial_b_MHz": {"HSE06": 3.76, "DD-PBE0": 3.86, "r²SCAN": 3.02, "PBEsol": 2.72}, "principal_values_in_HSE06_MHz": [-8.96, -7.65, 2.98], "axis_of_b_in_HSE06": "-0.35 0.75 0.56", "quadrupole_coupling_eQVzz/h_MHz": {"HSE06": -5.75, "DD-PBE0": -5.83, "r²SCAN": -5.12, "PBEsol": -4.38}, "η_in_HSE06": 0.3}, {"nucleus": "⁸⁹Y", "count": 2, "place_Å": "2.24 0.03 -2.60", "from_the_nearest_atom_with_the_most_spin_Å": 3.43, "neighbours": "6 O at 2.22 to 2.39 Å", "spin_on_each_atom": {"HSE06": 0.004, "DD-PBE0": 0.004, "r²SCAN": 0.004, "PBEsol": 0.006}, "spin_in_its_sphere_in_HSE06": {"s": 0.001, "p": 0.003, "d": 0.002, "f": 0.001}, "isotropic_a_MHz": {"HSE06": -1.69, "DD-PBE0": -1.67, "r²SCAN": -1.88, "PBEsol": -2.17}, "axial_b_MHz": {"HSE06": -0.26, "DD-PBE0": -0.26, "r²SCAN": -0.29, "PBEsol": -0.35}, "principal_values_in_HSE06_MHz": [-2.21, -1.51, -1.36], "axis_of_b_in_HSE06": "-0.58 -0.01 0.82"}, {"nucleus": "⁸⁹Y", "count": 2, "place_Å": "-0.07 2.63 -2.27", "from_the_nearest_atom_with_the_most_spin_Å": 3.48, "neighbours": "6 O at 2.25 to 2.43 Å", "spin_on_each_atom": {"HSE06": 0.002, "DD-PBE0": 0.002, "r²SCAN": 0.003, "PBEsol": 0.005}, "spin_in_its_sphere_in_HSE06": {"s": 0.001, "p": 0.003, "d": 0.001}, "isotropic_a_MHz": {"HSE06": -0.96, "DD-PBE0": -0.93, "r²SCAN": -1.14, "PBEsol": -1.4}, "axial_b_MHz": {"HSE06": -0.16, "DD-PBE0": -0.15, "r²SCAN": -0.19, "PBEsol": -0.25}, "principal_values_in_HSE06_MHz": [-1.27, -0.86, -0.73], "axis_of_b_in_HSE06": "-0.11 0.77 -0.63"}, {"nucleus": "⁸⁹Y", "count": 2, "place_Å": "-2.64 2.25 -0.04", "from_the_nearest_atom_with_the_most_spin_Å": 3.47, "neighbours": "6 O at 2.23 to 2.43 Å", "spin_on_each_atom": {"HSE06": 0.002, "DD-PBE0": 0.002, "r²SCAN": 0.002, "PBEsol": 0.004}, "spin_in_its_sphere_in_HSE06": {"s": 0.001, "p": 0.002, "d": 0.001}, "isotropic_a_MHz": {"HSE06": -0.89, "DD-PBE0": -0.86, "r²SCAN": -1.11, "PBEsol": -1.4}, "axial_b_MHz": {"HSE06": -0.16, "DD-PBE0": -0.15, "r²SCAN": -0.19, "PBEsol": -0.24}, "principal_values_in_HSE06_MHz": [-1.2, -0.77, -0.7], "axis_of_b_in_HSE06": "0.82 -0.56 0.05"}, {"nucleus": "⁸⁹Y", "count": 2, "place_Å": "-3.00 -0.01 -2.65", "from_the_nearest_atom_with_the_most_spin_Å": 4.01, "neighbours": "6 O at 2.23 to 2.33 Å", "spin_on_each_atom": {"HSE06": 0.002, "DD-PBE0": 0.002, "r²SCAN": 0.003, "PBEsol": 0.004}, "spin_in_its_sphere_in_HSE06": {"p": 0.002, "d": 0.002, "f": 0.001}, "isotropic_a_MHz": {"HSE06": -0.45, "DD-PBE0": -0.44, "r²SCAN": -0.56, "PBEsol": -0.65}, "axial_b_MHz": {"HSE06": -0.13, "DD-PBE0": -0.12, "r²SCAN": -0.15, "PBEsol": -0.16}, "principal_values_in_HSE06_MHz": [-0.7, -0.37, -0.28], "axis_of_b_in_HSE06": "0.72 0.57 0.39"}], "agreement_between_methods": {"about": "Each is against HSE06. The overlap is 1 − Σ|s − s′|/Σ(|s| + |s′|) over all atoms, and is 1 where their spins are the same. The counts and the mean are over the shells above that have a principal value of 5 MHz or more in HSE06, and the mean is of the changes' sizes, in the principal value whose axis lies nearest to that of HSE06's largest. DD-PBE0 has nearly HSE06's share of exact exchange in this host, so their agreement is little test.", "DD-PBE0": {"overlap_of_the_atoms'_spins": 0.99, "shells_with_the_same_sign_of_a": "4 of 4", "same_strongest_shell": true, "mean_change_in_the_largest_principal_value_percent": 1}, "r²SCAN": {"overlap_of_the_atoms'_spins": 0.94, "shells_with_the_same_sign_of_a": "4 of 4", "same_strongest_shell": true, "mean_change_in_the_largest_principal_value_percent": 9}, "PBEsol": {"overlap_of_the_atoms'_spins": 0.88, "shells_with_the_same_sign_of_a": "4 of 4", "same_strongest_shell": true, "mean_change_in_the_largest_principal_value_percent": 12}}, "host_crystal": {"space_group": "Ia-3", "primitive_cell_Å": ["5.3045 5.3045 5.3045", "5.3045 -5.3045 -5.3045", "-5.3045 5.3045 -5.3045"], "supercell_matrix": [[-1, 1, 0], [0, -1, 1], [1, 2, 1]], "nearest_image_Å": 15}, "run_times": ["a rough start in PBEsol or PBEsol+U, an HSE06 relaxation, and the couplings in HSE06 and then in the three other methods, in VASP (160 atoms): 13,003 s on 32 vCPUs (AMD EPYC)."]}